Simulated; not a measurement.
{"formula": "Tl2MnTe2", "space_group": "Ibam", "property": "magnetic ground state among collinear orders", "method": {"name": "r²SCAN+rVV10", "program": "dft", "known_error": "On insulators without a U in our tests, it told rightly whether a magnet has a net moment or is an antiferromagnet in 124 of 135, missed measured ordered moments by 0.4 μB on average, and gave an order to 9 of 22 that really have none. Its competing phases and elements may have used any of our builds. Put on one zero, their energies agreed within 0.13 meV per atom in nine of ten, but about one magnetic run in fifty ended in another state."}, "notes": ["The moments are spins alone, and a site's is that within a sphere whose radius is about 0.4 of its atom's shortest bond.", "The values with spin–orbit coupling rest on a further run, with no atom moved and the spins started along c. All the others leave it out.", "Without a U, the gap in r²SCAN+rVV10 of a compound with moments on an open d shell can be several times too narrow.", "With spin–orbit coupling a gap in r²SCAN+rVV10 is usually too narrow, so it needn't be nearer the real one than the gap without."], "caution": "Some of these results are doubtful; see the notes after them.", "values": {"magnetic_order": "antiferromagnetic", "kind_of_order_is_decided_in_this_method": true, "net_moment_μB_per_formula_unit": 0.0, "site_moments_μB": {"Mn": [4.24, -4.24]}, "with_spin_orbit": {"sizes_of_spin_moments_μB": {"Mn": 4.23}}, "without_it_on_the_same_k_points": {"sizes_of_spin_moments_μB": {"Mn": 4.24}}, "list_of_orders": [{"order": "the ground state's order (spins opposed in all of the Mn–Mn pairs at 3.40 Å, all at 7.11 Å and half at 7.78 Å)", "energy_meV_per_magnetic_atom": -129}, {"order": "spins opposed in all of the Mn–Mn pairs at 3.40 Å, none at 7.11 Å and none at 7.78 Å", "energy_meV_per_magnetic_atom": -125}, {"order": "spins opposed in all of the Mn–Mn pairs at 3.40 Å, none at 7.11 Å and all at 7.78 Å", "energy_meV_per_magnetic_atom": -124}, {"order": "spins opposed in half of the Mn–Mn pairs at 3.40 Å, all at 7.11 Å and half at 7.78 Å", "energy_meV_per_magnetic_atom": -78}, {"order": "parallel spins", "energy_meV_per_magnetic_atom": 0}]}, "structure": {"cell": {"a": 7.155, "b": 13.811, "c": 6.72}, "sites": [["Tl", "8j", 0.1741, 0.3588, 0], ["Mn", "4a", 0, 0, 0.25], ["Te", "8j", 0.2056, 0.1133, 0]], "relaxed_in": "r²SCAN+rVV10", "starting_structure": "a calculated one, made by putting other elements into a structure from the Materials Project or the Crystallography Open Database and relaxing it with the learned potential PET-OMat"}, "ground_state": {"method": "r²SCAN+rVV10", "program": "dft", "energy_above_hull_meV_per_atom": 15}, "notes_on_the_results": {"notes": ["By their coarse meshes of k-points, the list's energies can be several meV off.", "Spins are opposed in all of the Mn–Mn pairs at 3.36 Å.", "This is the lowest state found from eight collinear starts. The list's distances and energies, per Mn, are from rougher runs with fewer k-points, on the structure relaxed from parallel spins. With the two compared states relaxed and with the full k-points, this state lies 136 meV per Mn below parallel spins. The list leaves out further states, from −72 up.", "In its magnetic order, a distortion strains the crystal by up to 1.2% and shifts atoms by up to 0.04 Å, which is averaged out in the structure that is given.", "The ground state's band edges weren't searched for again with spin–orbit coupling, so its gap with that may be too wide."]}}